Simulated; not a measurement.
{"formula": "CuMg30FeO32", "space_group": "P4/mmm", "property": "band gap and magnetic moments under pressure", "method": {"name": "r²SCAN+U (U = 2.5 eV on Fe), from cells of slightly less and more volume with the shape and atoms relaxed, at 0 K", "program": "dft", "known_error": "In our tests of r²SCAN on nine mostly stiff crystals without moments, the gap's dE/d ln V was on average 1.0 eV from the measured one and its dE/dP 7 meV per GPa, though a soft crystal's error per GPa can be many times that, and those tests say nothing of a magnet's slopes."}, "notes": ["The remaining notes are on the crystal's structure and ground state.", "r²SCAN binds monovalent Cu in oxides too weakly against divalent Cu and the metal, by about 0.1 eV for each Cu atom in our test against measurement. So it makes Cu₂O unstable against CuO and Cu, though the real one is stable.", "r²SCAN+U can choose the wrong magnetic order, or give one to a crystal that really has none."], "caution": "Some of these results are doubtful; see the notes after them.", "values": {"gap_slope_with_pressure_meV_per_GPa": -1.4, "gap_slope_with_log_volume_eV": 0.23, "least_direct_gap_slope_with_log_volume_eV": null, "log_moment_slope_with_log_volume": 0.02, "hydrostatic_bulk_modulus_GPa": 167}, "structure": {"cell": {"a": 8.408, "c": 8.449}, "sites": [["Cu", "1a", 0, 0, 0], ["Mg", "1c", 0.5, 0.5, 0], ["Mg", "1d", 0.5, 0.5, 0.5], ["Mg", "2e", 0, 0.5, 0.5], ["Mg", "2f", 0, 0.5, 0], ["Mg", "4j", 0.2494, 0.2494, 0], ["Mg", "4k", 0.2497, 0.2497, 0.5], ["Mg", "8s", 0.2495, 0, 0.251], ["Mg", "8t", 0.2499, 0.5, 0.2502], ["Fe", "1b", 0, 0, 0.5], ["O", "2g", 0, 0, 0.2618], ["O", "2h", 0.5, 0.5, 0.249], ["O", "4i", 0, 0.5, 0.2473], ["O", "4l", 0.247, 0, 0], ["O", "4m", 0.2588, 0, 0.5], ["O", "4n", 0.2492, 0.5, 0], ["O", "4o", 0.2511, 0.5, 0.5], ["O", "8r", 0.2495, 0.2495, 0.2495]], "relaxed_in": "r²SCAN+U (U = 2.5 eV on Fe)", "starting_structure": "a calculated one from the Materials Project"}, "ground_state": {"method": "r²SCAN+U", "program": "dft", "energy_above_hull_meV_per_atom": 20, "band_gap_eV": 0.11, "magnetic_order": "ferromagnetic", "kind_of_order_is_decided_in_this_method": false}, "notes_on_the_results": {"notes": ["With 1% less and more volume (steps of 0.01 in ln V), and the shape and atoms relaxed, in the same magnetic order, the pressure changes by +1.71 and −1.64 GPa, which is a bulk modulus of 167 GPa. Each 1% of volume changes a by 0.33% and c by 0.35%.", "The r²SCAN+U gap changes by −2 meV when squeezed and by +2 meV when stretched, so dE/d ln V is 0.23 eV and dE/dP is −1.4 meV per GPa.", "The least direct gap is given no slope, since the cell folds the bands of a smaller one.", "The integral of the spin density's size, which is 0.08 μB per atom, changes by −0.02% when squeezed and by +0.02% when stretched, so d ln m/d ln V is 0.02. The net moment doesn't change.", "A slope of under 1 eV in the volume is within the method's error, so even its sign is unsure.", "The remaining notes are on the crystal's structure and ground state.", "The magnetic order is undecided, since the lowest states are too close to rank with confidence.", "The crystal has moments on Cu, which has no U, and in our tests on such compounds so narrow a gap in r²SCAN+U was typically a seventh of HSE06's."]}, "run_times": {"this_property": ["r²SCAN+U relaxation in a fixed cell, 5 runs (64 atoms, 5×5×5 k-mesh, spin-polarised): from 80 s (1 step) to 3.7 min (5 steps) on 16 vCPUs (Intel Xeon), summing to 12 min.", "r²SCAN+U single point with band energies, 3 runs (64 atoms, 5×5×5 k-mesh, bands at 46 k-points, spin-polarised): 95 s to 2.0 min each on 16 vCPUs (Intel Xeon), summing to 5.2 min.", "Together these used 4.5 vCPU-hours."]}}